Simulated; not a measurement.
{"formula": "Li3Bi2PuSe6", "space_group": "C2/m", "property": "relaxed structure and formation energy", "method": {"name": "r²SCAN", "program": "dft", "known_error": "On compounds of Pa to Cm in our tests, with or without rVV10, it missed over 50 measured formation enthalpies by 0.07 to 0.08 eV per atom and 147 volumes by 2.2% on average."}, "notes": ["A learned potential took the relaxation's first steps, and DFT finished it. No distortion of lower symmetry was looked for, except any that an order of spins or orbitals brings, so the crystal may be unstable against one.", "The values with spin–orbit coupling rest on a further run, with no atom moved and the spins started along c. All the others leave it out. With Pa to Cm we haven't tested the coupling's effect on the formation energy against measurement, and it can differ much between functionals and between programs.", "The hull is built from a list of measured and predicted phases of these elements, in the same method. Most of those were relaxed by a learned potential and then loosely by DFT, which in a few left the potential's cell as it was.", "In our tests the cohesive energies of Th to Cm missed by up to 1 eV per atom.", "Without spin–orbit coupling, which lowers free atoms of Tl, Pb, Bi and Po, the cohesive energy is too high.", "The density takes Pu's mass number as 244.", "A label such as Li1 counts that element's sites, in the structure's order.", "Our list of phases has no other structure of this formula, so none was compared.", "A partly filled 5f shell has several states in r²SCAN, and a calculation can end in one that is up to 0.1 eV per atom above the lowest, with another gap and another ranking of the magnetic orders.", "The moments on plutonium are the spins alone, without the orbital moment, which opposes the spin and is usually as large or larger. The real moments on plutonium, and their order, may be quite different, or they may vanish. With five 5f electrons plutonium's real moment is about 1 μB at most, and with six it is zero, so a larger spin here doesn't mean a larger real moment.", "Plutonium has no stable isotope, so this crystal is radioactive.", "Its band edges weren't searched for again with spin–orbit coupling, so its gap with that may be too wide. Its two gaps alone don't show whether spin–orbit coupling has inverted the bands.", "With spin–orbit coupling a gap in r²SCAN is usually too narrow, unless the bands are inverted, so it needn't be nearer the real one than the gap without.", "r²SCAN can choose the wrong magnetic order, or give one to a crystal that really has none."], "caution": "Some of these results are doubtful; see the notes after them.", "values": {"formation_energy_eV_per_atom": -1.133, "energy_above_hull_meV_per_atom": 0, "cohesive_energy_eV_per_atom": 3.44, "band_gap_eV": 1.02, "gap_is_direct": false, "least_direct_gap_eV": 1.03, "density_g_per_cm3": 6.55, "volume_Å3_per_atom": 24.44, "magnetic_order": "antiferromagnetic", "kind_of_order_is_decided_in_this_method": true, "net_moment_μB_per_formula_unit": 0.0, "formation_energy_with_spin_orbit_eV_per_atom": -1.072, "band_gap_with_spin_orbit_eV": 0.73, "dimensions_of_bonding": 3, "is_polar": false, "nearest_neighbours_Å": {"Li–Se": 2.75, "Bi–Se": 2.93, "Pu–Se": 2.94}, "neighbours": {"Li1": "6 Se (2 at 2.86 and 4 at 2.87 Å) [LiSe₆ octahedron]", "Li2": "6 Se (2 at 2.75, 2 at 2.86 and 2 at 2.99 Å) [LiSe₆ octahedron, angles 83 to 95°]", "Bi": "6 Se (2 at 2.93, 2 at 2.94 and 2 at 2.96 Å) [BiSe₆ octahedron]", "Pu": "6 Se at 2.94 Å [PuSe₆ octahedron]", "Se1": "3 Li (1 at 2.86 and 2 at 2.99 Å), 2 Bi at 2.93 Å and 1 Pu at 2.94 Å", "Se2": "3 Li (1 at 2.75, 1 at 2.86 and 1 at 2.87 Å), 1 Pu at 2.94 Å and 2 Bi at 2.94 and 2.96 Å"}, "shortest_distances_of_other_pairs_Å": {"Li–Li": 3.97, "Li–Bi": 3.99}, "lowest_mixture_of_other_formulas": [{"formula": "LiBiSe2", "space_group": "R-3m", "share_of_atoms": 0.667, "formation_energy_eV_per_atom": -0.82, "structure_is_by_analogy": true}, {"formula": "Pu2Se3", "space_group": "Pnma", "share_of_atoms": 0.208, "formation_energy_eV_per_atom": -1.955, "structure_is_from": "the Materials Project"}, {"formula": "Li2Se", "space_group": "Fm-3m", "share_of_atoms": 0.125, "formation_energy_eV_per_atom": -1.429, "structure_is_from": "the Materials Project"}], "energy_above_that_mixture_meV_per_atom": -1}, "structure": {"cell": {"a": 7.165, "b": 12.428, "c": 6.999, "beta": 109.74}, "sites": [["Li", "2a", 0, 0, 0], ["Li", "4g", 0, 0.3198, 0], ["Bi", "4h", 0, 0.1651, 0.5], ["Pu", "2d", 0, 0.5, 0.5], ["Se", "4i", 0.2531, 0, 0.7601], ["Se", "8j", 0.2474, 0.1664, 0.2396]], "relaxed_in": "r²SCAN", "before_relaxation": {"source": "a calculated one from the Alexandria database", "space_group": "C2/m", "cell": {"a": 7.165, "b": 12.432, "c": 7.007, "beta": 109.79}, "sites": [["Li", "2a", 0, 0, 0], ["Li", "4g", 0, 0.3214, 0], ["Bi", "4h", 0, 0.1653, 0.5], ["Pu", "2d", 0, 0.5, 0.5], ["Se", "4i", 0.2563, 0, 0.7635], ["Se", "8j", 0.2482, 0.1649, 0.2378]]}}, "notes_on_the_results": {"notes": ["Through its 6 Se, each Li shares edges with 6 Li, 4 Bi and 2 Pu, and corners with 4 Bi and 2 Pu. Through its 6 Se, Bi shares edges with 6 Li, 3 Bi and 3 Pu, and corners with 6 Li. Through its 6 Se, Pu shares edges with 6 Li and 6 Bi, and corners with 6 Li.", "The formation energy is relative to bcc Li, rhombohedral Bi, distorted δ-Pu (not its usual form, antiferromagnetic in r²SCAN, unlike the real metal) and trigonal Se.", "In its magnetic order, a distortion shifts atoms by up to 0.01 Å, which is averaged out in the structure that is given.", "Its gap is called direct or indirect in the zone of the magnetic cell, which is twice as large as the crystal's primitive cell and folds its bands. r²SCAN puts the filled 5f levels of plutonium too high and the empty ones too low, so the real gap may be much wider than r²SCAN's."]}, "run_times": {"relaxation_and_ground_state": ["The learned potential PET-OMat, first guess at the structure, which DFT may not use (12 atoms): 8 s on 4 vCPUs (AMD EPYC).", "r²SCAN single point, 5 runs (12 atoms, spin-polarised): from 93 s (36 k-points, light settings) to 6.6 min (48 k-points, light settings) on 4 vCPUs (Intel Xeon), summing to 20 min.", "r²SCAN single point, 16 runs (spin-polarised): from 25 s (24 atoms, 20 k-points, light settings) to 28 min (24 atoms, 96 k-points) on 16 vCPUs, summing to 89 min.", "r²SCAN relaxation, 6 runs (spin-polarised): from 3.8 min (12 atoms, 80 k-points, 6 steps) to 26 min (24 atoms, 96 k-points, 5 steps) on 16 vCPUs (Intel Xeon), summing to 54 min.", "r²SCAN single point with band energies, 4 runs (24 atoms, spin-polarised): from 63 s (12 k-points, bands at 12 k-points) to 10 min (96 k-points, bands at 94 k-points) on 16 vCPUs (Intel Xeon), summing to 25 min.", "r²SCAN+SOC single point with band energies (24 atoms, 12 k-points, bands at 12 k-points): 21 min on 16 vCPUs (Intel Xeon).", "Together these used 52 vCPU-hours."]}}